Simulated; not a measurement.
{"title": "The binding of Cu–C pairs in Ru", "host": {"structure": "hexagonal close-packed", "space_group": "P6_3/mmc (194)", "sites_in_the_supercell": 96, "its_shortest_side_Å": 10.8}, "method": "Plane-wave PAW DFT in VASP 6.6.1, at 0 K and with no zero-point energy, in one periodic supercell of the ideal crystal. The learned potential PET-MAD proposed starts, and r²SCAN relaxed them. PBEsol and RPBE are single points on those structures, scaled to each one's own volume, and might themselves prefer others. All three share r²SCAN's corrections for a denser k-mesh and for elastic images. Relaxations were at a fixed lattice, at 420 eV on a 3×3×2 shifted mesh. The pairs' began shaken, and any symmetry that they nearly ended with was then made exact. The guests' values are from final single points at 500 eV, on a 4×4×4 shifted mesh, with Gaussian smearing of 0.2 eV extrapolated to none. The denser mesh is 6×6×6 shifted, with r²SCAN's density held, so VASP warns of its stress and forces, which aren't used. The ratios of the host's axes are r²SCAN's in our DFT code, another code. The potential relaxed 35 placings of the pair, and r²SCAN 3 of those: the nearest few, and the potential's lowest. So a lower form, or a bound one further apart, can have been missed. Sites are compared without the correction for images, with a replaced atom going to the bulk. No run with a guest had spin.", "definitions": "A binding energy is the total energy of the two lone guests' cells, less that of the pair's cell and the perfect one, so it's positive where they attract. It's corrected for each cell's elastic energy with its periodic images, by point dipoles in an anisotropic continuum, from r²SCAN's stresses and stiffness in all three methods. Each guest is on the site that r²SCAN found lowest for it alone, of those listed as tried, and may shift in a pair. Only the lowest place of each sort is given, and another, such as a second kind of void, can lie within 0.03 eV. The host lacks only the atoms that the guests replace. No further vacancy, antisite or third guest takes part, and nothing precipitates, though any of those may lie far lower. Spins are collinear, with no spin–orbit coupling. A relaxation volume is that by which the free crystal would swell, and a moment is that in the atom's own sphere. A guest's neighbours are the host's atoms up to 0.35 Å beyond its nearest. A lone guest's offset of under 0.1 Å from its site may only be left from a shaken start.", "lab_check": "Pairs of a substitutional and an interstitial guest missed our mark against measurements. For O with Ti, V and Ta in Nb, r²SCAN binds too weakly by 0.19, 0.14 and 0.24 eV (27, 25 and 80%), so its mean error is 37% of their mean binding, where the mark was 30%. The signs and the order are right. Those measurements (Lauf and Altstetter, Acta Metall. 27, 1979) rest on a model of trapping in alloys of a few per cent. No other host, and no interstitial but O, was checked.", "known_errors": "The cell's size is probably the largest error. Going from 108 to 256 atoms moved r²SCAN's binding energy of the closest pair by 0.004 eV (2%) for Al–Al in Cu and 0.005 (10%) for Cu–Cu in Al, but by 0.08 (48%) for Ti–O in Al, whose greatest fell by 0.06 (60%). So one of under about 0.1 eV may be the cell's, even where the methods agree. Relaxing at the coarser settings can leave 0.02 eV, which is 20% of a weak binding of 0.1 eV. In five cases, denser meshes moved r²SCAN's by up to 0.024 eV (at most 14% of a case's largest), and the other two methods', with the shared correction, by up to 0.04 (at most 42%). In two, a higher cutoff with harder datasets moved them by up to 0.008 eV (5%). Those tests moved a lone guest's relaxation volume by up to 1.3 Å³ (20%). A harder search with the same potential, from another seed, found no lower pair in 6 of 6 cases. All these tests were in Al or Cu, but for one of the self-consistent mesh in Mo. Halving the smearing moves a binding energy by 0.005 eV on average (5% of a weak one), and by up to 0.025. No second code has repeated these values.", "host's_volume_per_atom_Å³": {"r²SCAN": 13.56, "PBEsol": 13.33, "RPBE": 13.97}, "lone_guests_in_r²SCAN": {"Cu": {"site": "in place of Ru", "neighbours_Å": "6 Ru at 2.65, 6 Ru at 2.71", "off_its_site_Å": 0.0, "Bader_charge": 0.06, "relaxation_volume_Å³": -1.2, "principal_elastic_dipoles_eV": [-2.9, -2.9, -1.6]}, "C": {"site": "between the sites", "other_sites_tried_eV_above_it": {"off-centre in a vacancy of Ru": 1.87}, "neighbours_Å": "6 Ru at 2.00", "Bader_charge": -0.84, "relaxation_volume_Å³": 8.0, "principal_elastic_dipoles_eV": [16.3, 16.3, 17.9]}}, "pairs": [{"distance_Å": 1.96, "binding_energy_eV": {"r²SCAN": 0.205, "PBEsol": 0.186, "RPBE": 0.14}, "of_which_the_corrections_eV": {"for_images": -0.013, "to_the_densest_mesh": -0.027}, "r²SCAN": {"shared_neighbours": 4, "change_in_relaxation_volume_Å³": -0.6, "host's_largest_move_Å": 0.1, "Cu": {"neighbours_Å": "1 Ru at 2.56, 2 Ru at 2.62, 3 Ru at 2.66, 2 Ru at 2.75, 2 Ru at 2.79, 2 Ru at 2.90", "off_its_site_Å": 0.14, "Bader_charge": 0.2}, "C": {"neighbours_Å": "4 Ru at 1.99, 1 Ru at 2.04", "Bader_charge": -0.84}}}, {"distance_Å": 3.31, "binding_energy_eV": {"r²SCAN": 0.164, "PBEsol": 0.156, "RPBE": 0.149}, "of_which_the_corrections_eV": {"for_images": -0.011, "to_the_densest_mesh": -0.018}, "r²SCAN": {"shared_neighbours": 3, "change_in_relaxation_volume_Å³": -0.1, "host's_largest_move_Å": 0.12, "Cu": {"neighbours_Å": "2 Ru at 2.63, 1 Ru at 2.65, 2 Ru at 2.66, 1 Ru at 2.67, 2 Ru at 2.69, 2 Ru at 2.72, 2 Ru at 2.74", "off_its_site_Å": 0.03, "Bader_charge": 0.07}, "C": {"neighbours_Å": "2 Ru at 1.99, 1 Ru at 2.00, 3 Ru at 2.01", "Bader_charge": -0.84}}}, {"distance_Å": 4.48, "binding_energy_eV": {"r²SCAN": 0.059, "PBEsol": 0.049, "RPBE": 0.043}, "of_which_the_corrections_eV": {"for_images": -0.01, "to_the_densest_mesh": -0.017}, "r²SCAN": {"shared_neighbours": 1, "change_in_relaxation_volume_Å³": -0.2, "host's_largest_move_Å": 0.12, "Cu": {"neighbours_Å": "1 Ru at 2.58, 2 Ru at 2.62, 1 Ru at 2.64, 2 Ru at 2.68, 2 Ru at 2.69, 2 Ru at 2.71, 2 Ru at 2.74", "off_its_site_Å": 0.05, "Bader_charge": 0.06}, "C": {"neighbours_Å": "1 Ru at 1.96, 2 Ru at 1.99, 2 Ru at 2.01, 1 Ru at 2.04", "Bader_charge": -0.83}}}], "greatest_binding_energy_of_these_eV": {"r²SCAN": 0.205, "PBEsol": 0.186, "RPBE": 0.149}, "the_methods'_agreement": {"the_closest_form": "attracts in r²SCAN, PBEsol and RPBE", "each_method's_lowest_form": "attracts in r²SCAN, PBEsol and RPBE", "methods_that_prefer_another_form_than_r²SCAN's_by_over_0.02_eV": "none"}, "pairing_constant": {"about": "The number of pairs over the product of the lone guests' numbers, all three counted per host atom, in a dilute solution at equilibrium. It's summed over the listed forms that bind, each by its number of orientations, and has no vibrational or magnetic entropy, so it's good only to an order of magnitude at best. It's less sure where a lone guest rattles on its site, as F does in Cu, whose 24 orientations could as well count as one. The guests may not move fast enough to reach it.", "log10_at_100_°C": {"r²SCAN": 3.7, "PBEsol": 3.4, "RPBE": 3.0}, "log10_at_400_°C": {"r²SCAN": 2.5, "PBEsol": 2.4, "RPBE": 2.2}}, "atoms_near_r²SCAN's_lowest_pair_Å": "Cu 0.00 0.00 0.00; C 0.00 -1.64 -1.08; Ru 1.43 -2.52 -0.02; Ru -1.43 -2.52 -0.02; Ru 1.42 -0.87 -2.23; Ru -1.42 -0.87 -2.23; Ru 0.00 -3.33 -2.22; Ru 0.00 1.44 2.11; Ru -1.36 2.24 -0.06; Ru 1.36 2.24 -0.06; Ru 1.35 -0.90 2.10; Ru 0.00 1.46 -2.22; Ru -1.35 -0.90 2.10; Ru 2.75 -0.10 -0.04; Ru -2.75 -0.10 -0.04; Ru 0.00 -4.84 -0.04; Ru 2.74 -3.27 -2.21; Ru -2.74 -3.27 -2.21", "run_times": ["a reference's energy against its size, by r²SCAN in VASP (2 atoms): 155 s on 32 vCPUs (AMD EPYC).", "a reference's energy against its size, by PBEsol in VASP (2 atoms): 89 s on 32 vCPUs (AMD EPYC).", "a reference's energy against its size, by RPBE in VASP (2 atoms): 108 s on 32 vCPUs (AMD EPYC).", "a relaxation by r²SCAN at the quick settings, in VASP, 10 runs (96 to 97 atoms): 1,445 to 8,037 s each on 32 vCPUs (AMD EPYC, Intel Xeon).", "the strained host, for its stiffness, by r²SCAN in VASP, 6 runs (2 atoms): 556 to 1,048 s each on 32 vCPUs (AMD EPYC).", "tests of the perfect cell for a distortion and a moment, by r²SCAN in VASP (96 atoms): 9,716 s on 32 vCPUs (AMD EPYC).", "a single point by r²SCAN at the final settings, and on a denser mesh with its density held, in VASP, 7 runs (96 to 97 atoms): 3,997 to 16,439 s each on 32 vCPUs (AMD EPYC, Intel Xeon).", "a search with the learned potential PET-MAD, 6 runs: 32 to 183 s each on 8 vCPUs (AMD EPYC, Intel Xeon).", "a single point by PBEsol at the final settings, in VASP, 6 runs (96 to 97 atoms): 826 to 3,676 s each on 32 vCPUs (AMD EPYC, Intel Xeon).", "a single point by RPBE at the final settings, in VASP, 6 runs (96 to 97 atoms): 623 to 3,450 s each on 32 vCPUs (AMD EPYC, Intel Xeon)."]}